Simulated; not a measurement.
{"formula": "AuAlO2", "space_group": "P6_3/mmc", "property": "surface energy and band edges", "of": {"face": "(1 0 -1 0)", "termination": "AuO2, with 2 Al at 0.84 Å beneath it as cut"}, "method": {"name": "r²SCAN on a slab, with HSE06 for the band edges that are marked so", "program": "dft", "known_error": "In our tests on ten faces, ionisation energies were on average 0.4 eV off in HSE06 and 0.8 in r²SCAN, and up to 1.1 and 1.7 too low (MgO), and seven faces' affinities 0.3 and 0.4 eV off on average, and up to 0.9 and 1.2; the surface energy is untested."}, "notes": ["The band edges are the crystal's own, and leave out the face's states in the gap.", "The cut breaks 11.3 Al–O (1.92 Å) bonds per nm², besides 11.3 Au–Au (2.90 Å) contacts, for the two new faces together.", "The slab is bare and stoichiometric. A learned potential (PET-OMat) chose its cut and starting positions, from which r²SCAN relaxed it, with its middle held. A reconstruction may have been missed.", "The values leave out spin–orbit coupling."], "caution": "The crystal's structure or ground state is in some doubt; see the notes after the results.", "structure": {"cell": {"a": 2.9, "c": 12.225}, "sites": [["Au", "2c", "1/3", "2/3", 0.25], ["Al", "2a", 0, 0, 0], ["O", "4f", "1/3", "2/3", 0.0771]], "relaxed_in": "r²SCAN", "starting_structure": "a calculated one from the Materials Project", "slab": {"atoms": 56, "thickness_A": 17.6, "surface_cell": {"a": 2.9, "b": 12.22, "gamma": 90.0}}}, "values": {"surface_energy_J_per_m2": 1.06, "ionisation_energy_eV": 5.18, "electron_affinity_eV": 4.19, "ionisation_energy_hse06_eV": 5.52, "electron_affinity_hse06_eV": 3.75, "gap_at_face_eV": 0.6, "filled_surface_states_above_valence_top_eV": 0.39, "tensile_surface_stress_averaged_over_directions_N_per_m": 2.7, "outer_atoms_move_out_from_slab_middle_A": {"Au": 0.08, "O": -0.06}}, "ground_state": {"method": "r²SCAN", "program": "dft", "energy_above_hull_meV_per_atom": 15, "magnetic_order": "none"}, "notes_on_the_results": {"notes": ["The remaining notes are on the crystal's structure and ground state.", "In our tests on compounds of Rh, Ir, Pd, Pt or Au with oxygen or a halogen, so narrow a gap in r²SCAN was typically 45 to 65% narrower than HSE06's, which may itself be too wide."]}, "run_times": {"this_property": ["The learned potential PET-OMat, first guess at the structure, which DFT may not use (8 atoms): 7 s on 4 vCPUs (Intel Xeon).", "The learned potential PET-OMat, screening and relaxations of candidate slabs, 4 runs (at most 128 atoms): from 24 s (1 face) to 6.2 min (13 faces) on 16 vCPUs, summing to 9.8 min.", "r²SCAN relaxation in a fixed cell (40 atoms, 12 k-points, cell with vacuum, 5 steps): 84 s on 4 vCPUs (Intel Xeon Platinum 8259CL).", "r²SCAN relaxation in a fixed cell, 4 runs (cell with vacuum): from 25 s (56 atoms, 16 k-points, 4 steps) to 2.2 min (64 atoms, 39 k-points, 6 steps) on 16 vCPUs (AMD EPYC), summing to 4.5 min.", "r²SCAN single point, 10 runs: from 6 s (8 atoms, 98 k-points) to 1.7 min (8 atoms, 2,565 k-points) on 4 vCPUs, summing to 5.3 min.", "r²SCAN single point, 9 runs (cell with vacuum): from 13 s (16 atoms, 361 k-points) to 3.0 min (64 atoms, 95 k-points) on 16 vCPUs (AMD EPYC), summing to 11 min.", "r²SCAN single point with band energies (56 atoms, 30 k-points, bands at 27 k-points, cell with vacuum): 38 s on 16 vCPUs (AMD EPYC).", "r²SCAN single point with band energies, 2 runs (8 atoms, bands at 1 k-point): 6 s (243 k-points) and 6 s (98 k-points) on 4 vCPUs (AMD EPYC).", "HSE06 single point with band energies (8 atoms, 243 k-points, bands at 2 k-points): 13 s on 16 vCPUs (AMD EPYC).", "HSE06 single point, 2 runs (40 atoms, cell with vacuum): 71 s (12 k-points) and 2.1 min (14 k-points) on 16 vCPUs (AMD EPYC).", "Together these used 8.4 vCPU-hours.", "These runs were for 4 cuts of its faces together."]}}